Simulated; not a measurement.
{"film": "amorphous Ta₃N₅", "gas": "Ar", "method": "Plane-wave PAW DFT in VASP 6.6.1, at Γ, in fixed periodic cells with one neutral molecule or atom of the gas. The learned potential PET-MAD-S 1.6, with D3, proposed the sites and paths, and chose the optimiser's steps. Any structure here was then relaxed on r²SCAN+rVV10's own forces, with a cutoff of 400 eV and VASP's standard PAW datasets for most non-metals. Those settings also gave the vibrations, and leave multiple bonds such as N₂'s about 1% too long. Energies are single points at those structures, with more accurate datasets and a cutoff of 600 eV, in r²SCAN+rVV10, rev-vdW-DF2, PBE0-D3(BJ) and r²SCAN. The last lacks long-range dispersion, and any of them may prefer another site or path than the first's. Spin is assumed to be absent. Energies have no zero-point or thermal term, unless they say so.", "cells": "The film is modelled by 5 periodic cells, with no surface, which were chosen from 8 for a low energy and a wide gap. They were quenched from the melt, with springs to keep hot anions from pairing: 3 by the learned potential NEP89, under 1 GPa, at a median of about 40 K/ps and 2 by the learned potential PET-MAD-S 1.6 at a median of about 300 K/ps. The learned potential PET-MAD-S 1.6 then annealed each briefly and kept whichever of 230 or more local disturbances lowered it, and r²SCAN+rVV10 relaxed it to zero stress. This case tried 5 of them, with their atoms relaxed again in VASP.", "check_against_measurements": "This case has no verdict of its own. r²SCAN+rVV10's medians, with zero-point energy, were compared with measurements by marks that were set beforehand. For He, Ne, H₂, O₂, Ar and N₂ in plain, melt-quenched amorphous SiO₂ they're 0.07 eV from silica glass's heats of solution on average, and five bind too strongly. That passes the mark of 0.1 eV, but is 64% of their mean size, so it shows little more than that they're small. SiO₂ of ordinary density that was built by bond switching does the same.", "known_errors": "These are in r²SCAN+rVV10, with percentages of the values' mean size. A case's cells scatter by 0.12 eV (33%) on average, as a standard deviation, so a median of five is itself rough. In cells of 22 films, nearly all of light elements, eight k-points, relaxing at the final settings, or single points in a second code (our DFT code) each moved the value by at most 0.006 eV (under 2%) on average, as did eight copies of the cell with one molecule, in the learned potential. A harder search from another seed found a site more than 0.05 eV lower in 1 of 30 cells, by 0.38 eV (57% of that one).", "film_alone": {"atoms_in_a_cell": {"N": 70, "Ta": 42}, "density_g_per_cm3": 10.25, "median_gap_at_Γ_eV": {"r²SCAN+rVV10": 1.62, "rev-vdW-DF2": 1.36, "PBE0-D3(BJ)": 3.0, "r²SCAN": 1.63}}, "definitions": "A cell's energy of solution is that of moving one molecule or atom from the vacuum to the lowest site found in that cell, and is negative where it binds. The gas has to stay whole, with no new covalent bond, though it may bind to a metal's ion, and H₂O, NH₃, HF and H₂ to any cation. The potential relaxed it from dozens of starts in each cell, and r²SCAN+rVV10 from the lowest few of those. A real film also has rare sites that cells so small lack, which could hold the first of a gas more tightly. The gas's vibrations are harmonic, with the film held. One whose force constant is negative or under 0.05 eV/Å² is listed as soft, and is raised to that wherever it's used. The film's strain energy is that of its atoms as they stand, with the gas taken away, minus the relaxed film's. Two of the film's atoms count as bonded up to 0.33 Å beyond their covalent radii's sum, but not a metal to a metal, Si or Ge, nor two cations that only share an edge. A bond is listed as broken or made only if their distance also changes by more than 0.5 Å.", "cells_with_a_value": 5, "median_energy_of_solution_eV": {"r²SCAN+rVV10": 1.4, "rev-vdW-DF2": 1.48, "PBE0-D3(BJ)": 1.3, "r²SCAN": 1.74}, "methods_with_dispersion_agree": {"on_the_sign": true, "spread_eV": 0.18, "as_a_percent_of_r²SCAN+rVV10's": 13}, "r²SCAN+rVV10's_median_with_the_gas's_zero-point_energy_eV": 1.43, "by_cell": {"cell 1": {"energy_above_the_free_gas_eV": {"r²SCAN+rVV10": 1.4, "rev-vdW-DF2": 1.48, "PBE0-D3(BJ)": 1.3, "r²SCAN": 1.74}, "r²SCAN+rVV10": {"zero-point_energy_above_the_free_gas's_eV": 0.03, "gas's_wavenumbers_per_cm": [90, 150, 250], "nearest_contacts_Å": "Ar···N 2.63, Ar···N 2.64, Ar···N 2.81, Ar···N 2.90, Ar···N 2.99, Ar···N 3.13", "gas's_Bader_charge": -0.05, "from_its_centre_to_the_untouched_film's_nearest_atom_Å": 2.13, "film's_largest_move_Å": "N 0.51", "film's_strain_energy_eV": 0.54, "film's_bonds_changed": "none", "film's_atoms_within_4_Å_of_that_centre": "N -0.79 -2.02 1.48; N 2.00 0.29 -1.70; N 1.24 2.50 0.34; N -2.00 1.40 -1.57; N -2.59 0.44 1.43; N -2.54 -1.39 -1.20; Ta -3.13 0.30 -0.46; N 2.21 0.28 2.33; Ta -1.67 -0.94 2.82; Ta 0.15 -3.37 0.51; Ta 2.39 2.23 -1.23; Ta 2.79 -1.51 -1.65; N 1.87 -2.61 1.66; Ta 1.80 2.23 2.33; N 1.64 -3.05 -1.26; N -1.15 -3.47 -1.13; N -1.68 3.33 1.13; Ta -1.22 2.64 -2.66; N -1.23 0.88 3.68"}}, "cell 2": {"energy_above_the_free_gas_eV": {"r²SCAN+rVV10": 1.15, "rev-vdW-DF2": 1.11, "PBE0-D3(BJ)": 1.14, "r²SCAN": 1.53}, "r²SCAN+rVV10": {"zero-point_energy_above_the_free_gas's_eV": 0.03, "gas's_wavenumbers_per_cm": [140, 190, 220], "nearest_contacts_Å": "Ar···N 2.70, Ar···N 2.73, Ar···N 2.84, Ar···N 2.85, Ar···N 2.87, Ar···N 2.93", "gas's_Bader_charge": -0.04, "from_its_centre_to_the_untouched_film's_nearest_atom_Å": 2.61, "film's_largest_move_Å": "N 0.40", "film's_strain_energy_eV": 0.27, "film's_bonds_changed": {"made": {"Ta–N": 1}}, "film's_atoms_within_4_Å_of_that_centre": "N 2.06 -1.27 1.19; N -0.34 2.70 0.09; N -1.32 -2.50 -0.25; N -2.83 0.29 0.18; N 0.91 1.08 2.50; N 0.64 0.98 -2.69; N 1.13 -2.01 -1.85; Ta -0.72 2.34 -1.75; N 2.73 1.55 0.36; Ta 0.61 -3.14 -0.35; Ta -2.64 -1.60 1.14; Ta 0.39 -0.85 -3.23; N -1.99 -0.59 2.68; N -1.67 -0.90 -2.82; Ta 0.01 2.74 2.14; Ta 2.78 0.51 2.11; Ta -3.32 0.06 -1.65; N 0.59 -1.15 3.59; N -2.42 1.56 -2.72; N -1.87 2.14 2.78"}}, "cell 3": {"energy_above_the_free_gas_eV": {"r²SCAN+rVV10": 1.78, "rev-vdW-DF2": 1.59, "PBE0-D3(BJ)": 1.83, "r²SCAN": 2.18}, "r²SCAN+rVV10": {"zero-point_energy_above_the_free_gas's_eV": 0.03, "gas's_wavenumbers_per_cm": [120, 170, 190], "nearest_contacts_Å": "Ar···Ta 2.81, Ar···N 2.88, Ar···N 2.96, Ar···N 2.96, Ar···N 2.96, Ar···N 3.01", "gas's_Bader_charge": -0.04, "from_its_centre_to_the_untouched_film's_nearest_atom_Å": 0.3, "film's_largest_move_Å": "N 2.70", "film's_strain_energy_eV": 1.49, "part_of_that_which_stays_once_the_film_is_relaxed_without_the_gas_eV": 1.37, "film's_bonds_changed": {"broken": {"Ta–N": 7}, "made": {"Ta–N": 9}}, "film's_atoms_within_4_Å_of_that_centre": "Ta 0.34 2.34 -1.51; N -1.55 1.80 1.64; N 2.39 -0.69 -1.60; N -0.19 -1.13 -2.73; N -2.18 -0.98 1.75; N -1.65 1.66 -1.89; N 1.33 -2.72 0.06; N 2.17 -1.00 1.90; Ta -1.17 0.37 2.92; N 0.12 3.22 0.29; Ta 2.99 -1.44 0.19; N -1.71 -2.76 -0.73; N 0.69 1.48 3.02; N 2.35 2.36 -1.02; Ta -3.31 -1.63 0.14; Ta 1.06 -2.76 2.22; Ta -0.79 0.39 -3.63; N -0.27 -1.48 3.44; N -3.00 -1.00 -2.02; Ta 1.66 -2.34 -2.46; N 0.78 1.69 -3.39; Ta 2.40 0.47 3.06; N -3.90 0.36 0.01; Ta 0.04 3.24 2.34"}}, "cell 4": {"energy_above_the_free_gas_eV": {"r²SCAN+rVV10": 1.53, "rev-vdW-DF2": 1.61, "PBE0-D3(BJ)": 1.39, "r²SCAN": 1.88}, "r²SCAN+rVV10": {"zero-point_energy_above_the_free_gas's_eV": 0.04, "gas's_wavenumbers_per_cm": [120, 190, 270], "nearest_contacts_Å": "Ar···N 2.60, Ar···Ta 2.67, Ar···N 2.71, Ar···Ta 2.80, Ar···N 2.83, Ar···N 2.84", "gas's_Bader_charge": -0.04, "from_its_centre_to_the_untouched_film's_nearest_atom_Å": 0.55, "film's_largest_move_Å": "N 2.74", "film's_strain_energy_eV": 0.31, "film's_bonds_changed": {"broken": {"Ta–N": 5}, "made": {"Ta–N": 8}}, "film's_atoms_within_4_Å_of_that_centre": "N -2.27 0.05 1.27; Ta 2.57 0.10 -0.71; N 1.71 1.92 -0.87; Ta -2.58 0.75 -0.78; N 1.78 -1.74 -1.35; N -1.12 2.50 0.74; N 2.41 -0.42 1.48; Ta -0.21 -2.39 -1.62; N -0.83 -2.83 0.12; N -2.45 -1.35 -1.40; N -1.47 1.70 -2.25; N 0.63 -0.80 3.14; Ta -2.24 -2.22 1.39; Ta 1.81 0.89 2.86; N -0.53 -1.20 -3.28; N 0.08 1.84 3.05; Ta -2.02 1.70 2.44; Ta 2.02 -2.14 2.64"}}, "cell 5": {"energy_above_the_free_gas_eV": {"r²SCAN+rVV10": 0.08, "rev-vdW-DF2": 0.17, "PBE0-D3(BJ)": 0.06, "r²SCAN": 0.42}, "r²SCAN+rVV10": {"zero-point_energy_above_the_free_gas's_eV": 0.02, "gas's_wavenumbers_per_cm": [80, 130, 160], "nearest_contacts_Å": "Ar···N 2.90, Ar···N 2.95, Ar···N 3.01, Ar···N 3.07, Ar···N 3.11, Ar···Ta 3.22", "gas's_Bader_charge": -0.03, "from_its_centre_to_the_untouched_film's_nearest_atom_Å": 2.82, "film's_largest_move_Å": "N 0.08", "film's_strain_energy_eV": 0.05, "film's_bonds_changed": "none", "film's_atoms_within_4_Å_of_that_centre": "N -1.87 0.72 -2.10; N 1.71 -0.32 -2.38; N 1.75 -0.58 2.38; N -0.22 -2.90 1.01; N -2.63 1.54 0.63; Ta -3.17 0.03 -0.58; N 1.01 2.63 1.62; N -1.49 -0.47 2.88; Ta 2.50 1.32 1.69; Ta -0.09 -1.79 2.77; N 3.27 0.55 0.07; N -0.96 3.35 -0.69; N 1.32 -3.02 -1.64; N -3.52 -0.88 1.12; Ta 3.32 0.55 -1.83; Ta -3.04 0.88 2.43; N 3.03 -2.56 0.41"}}}, "notes_on_the_results": {"doubts": ["At cell 4's lowest site, the film has settled 0.10 eV below its first form, even with the gas taken out, so that energy counts from the settled film."]}, "run_times": ["r²SCAN+rVV10 relaxation and vibrations of the free gas, in VASP (1 atoms): 98 s on 16 vCPUs (Intel Xeon).", "single points in r²SCAN+rVV10, then rev-vdW-DF2, then r²SCAN, then PBE0-D3(BJ), in VASP, 17 runs (1 to 113 atoms): 177 to 8,390 s each on 16 vCPUs (AMD EPYC, Intel Xeon).", "r²SCAN+rVV10 relaxation of the film alone, in VASP, 15 runs (112 atoms): 568 to 14,136 s each on 16 vCPUs (AMD EPYC, Intel Xeon).", "the search for sites and paths with the learned potential PET-MAD-S 1.6, 5 runs (113 atoms): 9,141 to 10,789 s each on 16 vCPUs (AMD EPYC, Intel Xeon).", "r²SCAN+rVV10 relaxation of the gas at a site, in VASP, 10 runs (113 atoms): 707 to 5,681 s each on 16 vCPUs (AMD EPYC, Intel Xeon).", "r²SCAN+rVV10 search for the saddle at a top, in VASP, 37 runs (113 atoms): 1,252 to 21,485 s each on 16 vCPUs (AMD EPYC, Intel Xeon).", "r²SCAN+rVV10 relaxations from both sides of the highest top, in VASP, 5 runs (113 atoms): 2,821 to 6,568 s each on 16 vCPUs (AMD EPYC, Intel Xeon).", "single points in r²SCAN+rVV10, in VASP, 10 runs (112 atoms): 887 to 1,484 s each on 16 vCPUs (AMD EPYC, Intel Xeon).", "r²SCAN+rVV10 vibrations of the gas in the held film, in VASP, 10 runs (113 atoms): 619 to 1,782 s each on 16 vCPUs (AMD EPYC, Intel Xeon)."]}